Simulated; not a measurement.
{"formula": "HfZrSi", "space_group": "Fmmm", "property": "Bader charges", "method": {"name": "r²SCAN, with Bader's analysis of the density", "program": "our DFT code", "known_error": "In our tests on over 100 crystals, our DFT code's and VASP's mean charges of an element differed by 0.01 e in the median, and by about 0.3 e at most, in perchlorates, where our DFT code's match a calculation with all the electrons."}, "notes": ["A Bader charge is not an oxidation state: in a salt it's usually smaller, and in an alloy it also counts how the atoms share the space.", "Our own script averages the atoms' charges, and gives any maximum of the density on a bond between two like atoms of a non-metal or metalloid to those atoms.", "Electrons between the atoms, as in an electride, count as an atom's unless the density has a maximum there.", "The values leave out spin–orbit coupling."], "structure": {"cell": {"a": 5.232, "b": 9.279, "c": 9.369}, "sites": [["Hf", "8i", 0, 0, 0.1579], ["Zr", "8h", 0, 0.3437, 0], ["Si", "8f", 0.25, 0.25, 0.25]], "relaxed_in": "r²SCAN", "starting_structure": "a calculated one from the Alexandria database"}, "values": {"mean_charges_e": {"Hf": 0.72, "Zr": 0.95, "Si": -1.66}, "mean_basin_volumes_Å3": {"Hf": 18.6, "Zr": 17.1, "Si": 21.1}}, "ground_state": {"method": "r²SCAN", "program": "our DFT code", "energy_above_hull_meV_per_atom": 3, "magnetic_order": "none"}, "run_times": {"this_property": ["Our DFT code, r²SCAN single point with Bader charges (6 atoms, 768 k-points): 24 s on 4 vCPUs (AMD EPYC)."]}}